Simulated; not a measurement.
{"formula": "SnSO4", "space_group": "Pnma", "property": "phonon spectrum", "method": {"name": "harmonic phonons by finite displacements in r²SCAN+rVV10", "program": "The DFT code for the forces and phonopy 4.13 for the interpolation, with our own scripts for the force constants and sums", "known_error": "In our tests of r²SCAN on insulators without moments, the highest optical frequency at Γ, without any longitudinal shift, was typically 1.3% from the measured one (91 crystals) and the entropy at 298 K 1.2% (62), with nine in ten within about 6 and 4%, but one soft polar mode was 30% too low."}, "notes": ["The force constants are from frozen waves at 8 distinct wavevectors, on a superlattice that is at least 10 Å across.", "The LO–TO splitting is from Born charges and ε∞ found by perturbation theory with r²SCAN.", "The optical frequencies at Γ are without the shift of the longitudinal modes.", "The sums over the modes are given whether or not the crystal survives to each temperature, and leave out anharmonicity and thermal expansion.", "An instability between the calculated wavevectors could be missed, as could a weak one to a uniform strain.", "The Debye temperature is that of a Debye spectrum with the same mean frequency, and can lie far from the usual one, which rests on the sound waves.", "The dispersion's lines are in the reciprocal axes of the conventional cell, and run from Γ up to the wave that doubles the primitive cell. A point with * is interpolated, which is least sure for the lowest branches, and can make a real mode imaginary. At ζ = 0 the longitudinal modes have their shift for that direction.", "Wavevectors q are in the reciprocal axes of the conventional cell.", "The values leave out spin–orbit coupling.", "The remaining notes are on the crystal's structure and ground state.", "The gap in r²SCAN+rVV10 is typically 20 to 30% too narrow, by our tests."], "caution": "Some of these results are doubtful; see the notes after them.", "structure": {"cell": {"a": 8.75, "b": 5.339, "c": 7.093}, "sites": [["Sn", "4c", 0.2153, 0.25, 0.2167], ["S", "4c", 0.0775, 0.25, 0.6767], ["O", "4c", 0.2014, 0.25, 0.5317], ["O", "4c", 0.4244, 0.25, 0.9037], ["O", "8d", 0.1002, 0.0229, 0.7964]], "relaxed_in": "r²SCAN+rVV10", "starting_structure": "a measured one from the Crystallography Open Database"}, "values": {"has_imaginary_modes": false, "highest_frequency_cm-1": 1245, "optical_frequencies_at_gamma_cm-1": [36, 42, 50, 58, 60, 75, 78, 78, 89, 103, 104, 107, 110, 112, 113, 115, 135, 141, 155, 156, 158, 159, 163, 169, 169, 213, 218, 220, 225, 230, 235, 270, 271, 421, 422, 429, 445, 451, 453, 460, 465, 574, 574, 575, 576, 583, 587, 587, 588, 632, 643, 655, 661, 973, 979, 980, 984, 1015, 1019, 1025, 1026, 1030, 1044, 1048, 1059, 1172, 1172, 1190, 1241], "highest_longitudinal_frequency_at_gamma_cm-1": 1245, "frequencies_at_zone_boundary_cm-1": {"q = (1/2, 0, 0)": [28, 28, 31, 31, 55, 55, 59, 59, 79, 79, 90, 90, 93, 93, 99, 99, 112, 112, 128, 128, 145, 145, 163, 163, 167, 167, 177, 177, 213, 213, 232, 232, 248, 248, 275, 275, 421, 421, 440, 440, 452, 452, 458, 458, 574, 574, 576, 576, 585, 585, 588, 588, 644, 644, 661, 661, 979, 979, 983, 983, 1018, 1018, 1026, 1026, 1036, 1036, 1054, 1054, 1181, 1181, 1243, 1243], "q = (1/2, 0, 1/2)": [36, 36, 50, 50, 51, 51, 72, 72, 74, 74, 87, 87, 99, 99, 103, 103, 105, 105, 128, 128, 147, 147, 162, 162, 167, 167, 184, 184, 213, 213, 234, 234, 251, 251, 264, 264, 421, 421, 430, 430, 452, 452, 459, 459, 575, 575, 579, 579, 587, 587, 588, 588, 648, 648, 652, 652, 976, 976, 981, 981, 1030, 1030, 1032, 1032, 1046, 1046, 1062, 1062, 1184, 1184, 1212, 1212], "q = (0, 0, 1/2)": [37, 37, 37, 37, 52, 52, 71, 71, 82, 82, 90, 90, 93, 93, 110, 110, 110, 110, 129, 129, 142, 142, 149, 149, 171, 171, 187, 187, 213, 213, 234, 234, 247, 247, 269, 269, 419, 419, 436, 436, 447, 447, 463, 463, 575, 575, 580, 580, 587, 587, 588, 588, 636, 636, 658, 658, 976, 976, 981, 981, 1025, 1025, 1037, 1037, 1039, 1039, 1092, 1092, 1175, 1175, 1207, 1207], "q = (0, 1/2, 0)": [37, 37, 60, 60, 62, 62, 64, 64, 80, 80, 90, 90, 97, 97, 116, 116, 125, 125, 146, 146, 149, 149, 159, 159, 164, 164, 165, 165, 222, 222, 236, 236, 245, 245, 245, 245, 425, 425, 427, 427, 460, 460, 493, 493, 575, 575, 576, 576, 588, 588, 595, 595, 638, 638, 641, 641, 975, 975, 977, 977, 1016, 1016, 1019, 1019, 1063, 1063, 1123, 1123, 1171, 1171, 1197, 1197], "q = (0, 1/2, 1/2)": [39, 39, 41, 41, 59, 59, 76, 76, 80, 80, 93, 93, 106, 106, 108, 108, 135, 135, 136, 136, 151, 151, 157, 157, 158, 158, 173, 173, 222, 222, 230, 230, 250, 250, 265, 265, 419, 419, 423, 423, 458, 458, 490, 490, 574, 574, 576, 576, 589, 589, 598, 598, 637, 637, 638, 638, 975, 975, 978, 978, 1021, 1021, 1025, 1025, 1063, 1063, 1127, 1127, 1177, 1177, 1190, 1190], "q = (1/2, 1/2, 0)": [45, 45, 45, 45, 67, 67, 67, 67, 86, 86, 86, 86, 105, 105, 105, 105, 135, 135, 135, 135, 153, 153, 153, 153, 164, 164, 164, 164, 229, 229, 229, 229, 245, 245, 245, 245, 426, 426, 426, 426, 478, 478, 478, 478, 576, 576, 576, 576, 592, 592, 592, 592, 639, 639, 639, 639, 976, 976, 976, 976, 1019, 1019, 1019, 1019, 1087, 1087, 1087, 1087, 1187, 1187, 1187, 1187], "q = (1/2, 1/2, 1/2)": [47, 47, 47, 47, 66, 66, 66, 66, 89, 89, 89, 89, 106, 106, 106, 106, 132, 132, 132, 132, 154, 154, 154, 154, 166, 166, 166, 166, 225, 225, 225, 225, 258, 258, 258, 258, 421, 421, 421, 421, 475, 475, 475, 475, 575, 575, 575, 575, 594, 594, 594, 594, 638, 638, 638, 638, 976, 976, 976, 976, 1022, 1022, 1022, 1022, 1094, 1094, 1094, 1094, 1184, 1184, 1184, 1184]}, "dispersion_cm-1": {"(ζ, 0, 0)": {"ζ = 0": [0, 0, 0, 36, 42, 50, 58, 60, 78, 78, 84, 89, 103, 104, 107, 109, 112, 115, 115, 135, 141, 156, 158, 159, 163, 169, 169, 179, 213, 220, 225, 230, 235, 270, 271, 274, 421, 422, 429, 445, 451, 453, 460, 465, 574, 574, 576, 577, 583, 587, 587, 588, 632, 655, 660, 661, 979, 980, 980, 984, 1015, 1019, 1025, 1026, 1030, 1044, 1048, 1063, 1172, 1190, 1241, 1245], "ζ = 1/4*": [16, 18, 30, 37, 39, 52, 57, 66, 75, 82, 86, 88, 95, 102, 105, 105, 111, 114, 117, 137, 138, 153, 160, 161, 163, 170, 173, 179, 213, 217, 228, 234, 235, 261, 274, 275, 421, 422, 432, 447, 449, 453, 457, 463, 574, 574, 576, 577, 584, 587, 588, 588, 636, 652, 660, 661, 979, 980, 981, 984, 1016, 1019, 1024, 1029, 1030, 1042, 1049, 1060, 1175, 1187, 1241, 1244], "ζ = 1/2": [28, 28, 31, 31, 55, 55, 59, 59, 79, 79, 90, 90, 93, 93, 99, 99, 112, 112, 128, 128, 145, 145, 163, 163, 167, 167, 177, 177, 213, 213, 232, 232, 248, 248, 275, 275, 421, 421, 440, 440, 452, 452, 458, 458, 574, 574, 576, 576, 585, 585, 588, 588, 644, 644, 661, 661, 979, 979, 983, 983, 1018, 1018, 1026, 1026, 1036, 1036, 1054, 1054, 1181, 1181, 1243, 1243]}, "(0, ζ, 0)": {"ζ = 0": [0, 0, 0, 36, 42, 50, 58, 60, 75, 78, 89, 103, 104, 107, 108, 109, 112, 113, 115, 135, 141, 155, 156, 159, 163, 169, 169, 186, 213, 218, 220, 230, 235, 270, 271, 273, 421, 422, 429, 445, 451, 453, 460, 476, 574, 575, 576, 583, 587, 587, 588, 590, 632, 643, 655, 661, 973, 979, 980, 984, 1015, 1019, 1026, 1030, 1044, 1048, 1059, 1149, 1172, 1172, 1190, 1241], "ζ = 1/4*": [27, 35, 36, 57, 60, 62, 63, 71, 71, 74, 83, 92, 93, 103, 112, 116, 116, 133, 135, 136, 147, 150, 151, 156, 158, 167, 172, 178, 212, 214, 235, 236, 240, 254, 257, 263, 422, 423, 426, 440, 461, 469, 471, 472, 575, 575, 576, 578, 587, 588, 589, 595, 636, 642, 646, 652, 973, 976, 978, 982, 1016, 1017, 1021, 1024, 1052, 1060, 1083, 1145, 1171, 1171, 1188, 1224], "ζ = 1/2": [37, 37, 60, 60, 62, 62, 64, 64, 80, 80, 90, 90, 97, 97, 116, 116, 125, 125, 146, 146, 149, 149, 159, 159, 164, 164, 165, 165, 222, 222, 236, 236, 245, 245, 245, 245, 425, 425, 427, 427, 460, 460, 493, 493, 575, 575, 576, 576, 588, 588, 595, 595, 638, 638, 641, 641, 975, 975, 977, 977, 1016, 1016, 1019, 1019, 1063, 1063, 1123, 1123, 1171, 1171, 1197, 1197]}, "(0, 0, ζ)": {"ζ = 0": [0, 0, 0, 36, 42, 50, 58, 60, 75, 78, 89, 101, 104, 107, 109, 112, 113, 113, 115, 135, 141, 155, 156, 158, 163, 169, 169, 198, 213, 218, 220, 225, 230, 235, 270, 288, 422, 425, 429, 445, 451, 453, 460, 465, 574, 574, 575, 583, 586, 587, 587, 588, 632, 643, 655, 661, 973, 979, 981, 984, 1019, 1025, 1026, 1030, 1044, 1048, 1059, 1113, 1172, 1172, 1190, 1244], "ζ = 1/4*": [19, 22, 33, 45, 46, 55, 56, 63, 74, 83, 88, 94, 98, 106, 109, 109, 112, 116, 116, 137, 138, 148, 149, 158, 166, 170, 176, 195, 211, 218, 229, 232, 235, 239, 267, 282, 419, 425, 428, 446, 447, 450, 461, 465, 574, 575, 577, 583, 587, 587, 587, 588, 633, 640, 656, 660, 974, 979, 980, 984, 1025, 1026, 1026, 1032, 1042, 1046, 1070, 1108, 1173, 1175, 1192, 1232], "ζ = 1/2": [37, 37, 37, 37, 52, 52, 71, 71, 82, 82, 90, 90, 93, 93, 110, 110, 110, 110, 129, 129, 142, 142, 149, 149, 171, 171, 187, 187, 213, 213, 234, 234, 247, 247, 269, 269, 419, 419, 436, 436, 447, 447, 463, 463, 575, 575, 580, 580, 587, 587, 588, 588, 636, 636, 658, 658, 976, 976, 981, 981, 1025, 1025, 1037, 1037, 1039, 1039, 1092, 1092, 1175, 1175, 1207, 1207]}}, "density_of_states": {"bin_width_cm-1": 100, "percent_of_modes": [18, 20, 11, 0, 11, 11, 6, 0, 0, 6, 10, 5, 2]}, "mean_frequency_cm-1": 455, "mean_frequency_by_element_cm-1": {"Sn": 101, "S": 669, "O": 490}, "debye_temperature_of_the_mean_frequency_K": 873, "widest_gap_cm-1": 311, "branch_groups": [{"branches": 28, "range_cm-1": [0, 198], "kinetic_energy_percent": {"O": 51, "Sn": 38, "S": 11}}, {"branches": 8, "range_cm-1": [211, 288], "kinetic_energy_percent": {"O": 75, "Sn": 16}}, {"branches": 8, "range_cm-1": [418, 493], "kinetic_energy_percent": {"O": 98}}, {"branches": 8, "range_cm-1": [571, 598], "kinetic_energy_percent": {"O": 76, "S": 23}}, {"branches": 4, "range_cm-1": [632, 662], "kinetic_energy_percent": {"O": 79, "S": 20}}, {"branches": 4, "range_cm-1": [973, 985], "kinetic_energy_percent": {"O": 98}}, {"branches": 8, "range_cm-1": [1013, 1149], "kinetic_energy_percent": {"O": 56, "S": 43}}, {"branches": 4, "range_cm-1": [1170, 1245], "kinetic_energy_percent": {"O": 56, "S": 44}}], "zero_point_energy_meV_per_atom": 84.6, "vibrational_free_energy_meV_per_atom": {"50 K": 84, "100 K": 81, "200 K": 68, "298 K": 49, "600 K": -44, "1000 K": -218}, "vibrational_entropy_J_per_K_mol_atoms": {"50 K": 3.2, "100 K": 8.2, "200 K": 16.1, "298 K": 22.2, "600 K": 35.8, "1000 K": 47.4}, "isochoric_heat_capacity_J_per_K_mol_atoms": {"50 K": 5.1, "100 K": 9.2, "200 K": 13.8, "298 K": 16.9, "600 K": 21.7, "1000 K": 23.6}, "isochoric_specific_heat_at_298_K_J_per_g_K": 0.472, "mean_on_site_force_constant_N_per_m": {"Sn": 114, "S": 1177, "O": 343}, "rms_displacement_along_one_axis_at_298_K_Å": {"Sn": 0.135, "S": 0.112, "O": 0.147}, "rms_displacement_along_one_axis_at_0_K_Å": {"Sn": 0.046, "S": 0.046, "O": 0.068}, "rms_displacement_by_axis_at_298_K_Å": {"Sn": {"a": 0.131, "b": 0.131, "c": 0.144}, "S": {"a": 0.117, "b": 0.103, "c": 0.116}, "O": {"a": 0.152, "b": 0.141, "c": 0.147}}}, "measured": ["Measured: standard entropy 33.12 cal/(mol K) (298 K).", "Measured: standard entropy 33.12 cal/(mol K), or 23.1 J/(K·mol of atoms) (298 K)."], "ground_state": {"method": "r²SCAN+rVV10", "program": "dft", "energy_above_hull_meV_per_atom": 54, "magnetic_order": "none"}, "notes_on_the_results": {"notes": ["The zone's boundary is listed only where a wave doubles the cell. The softest mode there has 70% of its kinetic energy on Sn and 20% on O, and moves the atoms mostly along c. Sn moves furthest.", "The displacements are rough, since they rest on long waves that slide layers, chains or molecules past one another."]}, "run_times": {"this_property": ["r²SCAN+rVV10 single point (24 atoms, 32 k-points): 20 s on 4 vCPUs (AMD EPYC).", "r²SCAN+rVV10 single point, 93 runs: from 9 s (24 atoms, 32 k-points) to 29 s (48 atoms, 16 k-points) on 16 vCPUs (AMD EPYC), summing to 27 min.", "r²SCAN DFPT permittivity and Born charges with their ground state (24 atoms, 36 k-points, further k-points of its own for the field's response): 17 s on 16 vCPUs (AMD EPYC).", "phonopy, phonon spectrum and thermal properties from given force constants (24 atoms): 9 s on 4 vCPUs (Intel Xeon).", "phonopy, phonon density of states from given force constants (24 atoms): 2 s on 4 vCPUs (Intel Xeon).", "phonopy, phonon dispersion from given force constants (24 atoms): 2 s on 4 vCPUs (Intel Xeon).", "Together these used 7.3 vCPU-hours."]}}